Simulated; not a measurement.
{"formula": "CaCuO2", "space_group": "P4/mmm", "property": "band gap and magnetic moments under pressure", "method": {"name": "r²SCAN, from cells of slightly less and more volume with the shape and atoms relaxed, at 0 K", "program": "dft", "known_error": "In our tests of r²SCAN on nine mostly stiff crystals without moments, the gap's dE/d ln V was on average 1.0 eV from the measured one and its dE/dP 7 meV per GPa, though a soft crystal's error per GPa can be many times that, and those tests say nothing of a magnet's slopes."}, "notes": ["The remaining notes are on the crystal's structure and ground state.", "A non-collinear magnetic order, of which none was calculated, may be lower.", "r²SCAN can choose the wrong magnetic order, or give one to a crystal that really has none."], "caution": "Some of these results are doubtful; see the notes after them.", "structure": {"cell": {"a": 3.833, "c": 3.165}, "sites": [["Ca", "1a", 0, 0, 0], ["Cu", "1d", 0.5, 0.5, 0.5], ["O", "2e", 0, 0.5, 0.5]], "relaxed_in": "r²SCAN", "starting_structure": "a calculated one from the Materials Project"}, "values": {"gap_slope_with_pressure_meV_per_GPa": -1.4, "gap_slope_with_log_volume_eV": 0.18, "least_direct_gap_slope_with_log_volume_eV": -0.73, "log_moment_slope_with_log_volume": 0.25, "hydrostatic_bulk_modulus_GPa": 128}, "measured": ["Measured: bulk modulus 96 GPa."], "ground_state": {"method": "r²SCAN", "program": "dft", "energy_above_hull_meV_per_atom": 8, "band_gap_eV": 0.2, "magnetic_order": "antiferromagnetic"}, "notes_on_the_results": {"notes": ["With 1% less and more volume (steps of 0.01 in ln V), and the shape and atoms relaxed, in the same magnetic order, the pressure changes by +1.30 and −1.25 GPa, which is a bulk modulus of 128 GPa. Each 1% of volume changes a by 0.22% and c by 0.56%.", "The r²SCAN gap changes by −2 meV when squeezed and by +2 meV when stretched, so dE/d ln V is 0.18 eV and dE/dP is −1.4 meV per GPa.", "The least direct gap changes by +7 meV when squeezed and by −7 meV when stretched, so its dE/d ln V is −0.73 eV and its dE/dP is 5.7 meV per GPa.", "The integral of the spin density's size, which is 0.16 μB per atom, changes by −0.26% when squeezed and by +0.24% when stretched, so d ln m/d ln V is 0.25.", "A slope of under 1 eV in the volume is within the method's error, so even its sign is unsure.", "The remaining notes are on the crystal's structure and ground state.", "Learned potentials relaxed some other structures of this formula and put them higher, and DFT didn't calculate them, so one may still be lower.", "Without a U, the gap in r²SCAN of a compound with moments on an open d shell can be several times too narrow."]}, "run_times": {"this_property": ["r²SCAN relaxation in a fixed cell, 5 runs (8 atoms, 384 k-points, spin-polarised, 1 step): 6 to 15 s each on 16 vCPUs, summing to 46 s.", "r²SCAN single point with band energies, 3 runs (8 atoms, 384 k-points, bands at 147 k-points, spin-polarised): 5 to 11 s each on 16 vCPUs, summing to 26 s.", "Together these used 19 vCPU-minutes."]}}